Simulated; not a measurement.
{"formula": "NaSmP4O12", "space_group": "P2_1/c", "property": "band gap under pressure", "method": {"name": "r²SCAN, from cells of slightly less and more volume with the shape and atoms relaxed, at 0 K", "program": "our DFT code", "known_error": "In our tests of r²SCAN on nine mostly stiff crystals without moments, the gap's dE/d ln V was on average 1.0 eV from the measured one and its dE/dP 7 meV per GPa, though a soft crystal's error per GPa can be many times that; none of those tests used our PAW files with 4f in the core."}, "notes": ["With 4f held in the core, the band edges are those of the other electrons, and the real crystal may have a 4f level between them.", "The remaining notes are on the crystal's structure and ground state.", "Sm is calculated as trivalent, with its 4f electrons held in the core, so their moment and levels are left out. Its PAW file is pslibrary's, regenerated with an added f projector that was set by agreement with VASP.", "Sm's empty 4f level may really lie below the conduction band, and narrow the gap.", "The gap in r²SCAN is usually too narrow, unless a real 4f level lies inside it."], "structure": {"cell": {"a": 7.195, "b": 13.088, "c": 12.145, "beta": 125.75}, "sites": [["Na", "4e", 0.0635, 0.2221, 0.0641], ["Sm", "4e", 0.4626, 0.2181, 0.9765], ["P", "4e", 0.006, 0.6015, 0.2574], ["P", "4e", 0.1147, 0.6149, 0.7356], ["P", "4e", 0.3418, 0.6285, 0.1954], ["P", "4e", 0.4279, 0.0902, 0.6983], ["O", "4e", 0.0747, 0.5132, 0.7896], ["O", "4e", 0.0936, 0.1468, 0.8985], ["O", "4e", 0.0953, 0.6252, 0.1672], ["O", "4e", 0.1913, 0.6085, 0.4059], ["O", "4e", 0.2019, 0.1659, 0.2943], ["O", "4e", 0.2167, 0.6892, 0.849], ["O", "4e", 0.299, 0.5804, 0.7093], ["O", "4e", 0.3237, 0.7113, 0.1052], ["O", "4e", 0.343, 0.1618, 0.5827], ["O", "4e", 0.3498, 0.522, 0.1337], ["O", "4e", 0.3589, 0.11, 0.7906], ["O", "4e", 0.476, 0.1329, 0.1562]], "relaxed_in": "r²SCAN", "starting_structure": "a measured one from the Crystallography Open Database"}, "values": {"gap_slope_with_pressure_meV_per_GPa": 84.7, "gap_slope_with_log_volume_eV": -4.42, "least_direct_gap_slope_with_log_volume_eV": -4.45, "hydrostatic_bulk_modulus_GPa": 52.2}, "ground_state": {"method": "r²SCAN", "program": "our DFT code", "energy_above_hull_meV_per_atom": 0, "band_gap_eV": 6.53, "magnetic_order_without_4f_moments": "none"}, "notes_on_the_results": {"notes": ["With 2% less and more volume (steps of 0.02 in ln V), and the shape and atoms relaxed, the pressure changes by +1.09 and −0.99 GPa, which is a bulk modulus of 52.2 GPa. Each 1% of volume changes a by 0.23%, b by 0.40% and c by 0.35%, and the angles too.", "The r²SCAN gap changes by +87 meV when squeezed and by −90 meV when stretched, so dE/d ln V is −4.42 eV and dE/dP is 84.7 meV per GPa.", "The least direct gap changes by +88 meV when squeezed and by −90 meV when stretched, so its dE/d ln V is −4.45 eV and its dE/dP is 85.2 meV per GPa."]}, "run_times": {"this_property": ["Our DFT code, r²SCAN relaxation in a fixed cell, 7 runs (72 atoms, 54 k-points): from 2.0 min (4 steps) to 5.6 min (8 steps) on 16 vCPUs (Intel Xeon), summing to 24 min.", "Our DFT code, r²SCAN single point with band energies, 3 runs (72 atoms, 12 k-points, bands at 24 k-points): 41 to 63 s each on 16 vCPUs (Intel Xeon), summing to 2.5 min.", "Together these used 7.0 vCPU-hours."]}}